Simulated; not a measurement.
{"formula": "MnMoSe4", "space_group": "Cm", "property": "refractive index and optical absorption", "method": {"name": "r²SCAN+rVV10 by independent particles, moved to HSE06's gap, without excitons, local fields, phonons or spin–orbit coupling", "program": "dft", "known_error": "Our tests don't cover a spectrum that fails its checks."}, "notes": ["The remaining notes are on the crystal's structure and ground state.", "r²SCAN+rVV10 can choose the wrong magnetic order, or give one to a crystal that really has none."], "caution": "Some of these results are doubtful; see the notes after them.", "structure": {"cell": {"a": 13.522, "b": 3.405, "c": 6.005, "beta": 114.5}, "sites": [["Mn", "2a", 0, 0, 0], ["Mo", "2a", 0.495, 0, 0.5567], ["Se", "2a", 0.111, 0, 0.452], ["Se", "2a", 0.3868, 0, 0.0783], ["Se", "2a", 0.631, 0, 0.9896], ["Se", "2a", 0.8607, 0, 0.5756]], "relaxed_in": "r²SCAN+rVV10", "starting_structure": "a calculated one from the Alexandria database"}, "values": {"refractive_index_at_589_nm": null, "onset_of_direct_absorption_at_1_per_μm_eV": null}, "ground_state": {"method": "r²SCAN+rVV10", "program": "dft", "energy_above_hull_meV_per_atom": 158, "magnetic_order": "antiferromagnetic"}, "notes_on_the_results": {"notes": ["The unshifted direct gap is under 0.15 eV. The dipoles grow as one over that gap, and a shift doesn't shrink them, so the absorption near the edge can be far too high. So none of the figures in these notes is given as a value.", "Optical spectrum by independent particles, in the DFT code with r²SCAN+rVV10, without excitons, local fields, phonons or spin–orbit coupling. Every transition is moved up by 0.15 eV, which makes the least direct gap 0.25 eV, as in HSE06. The band gap in HSE06 is 0.18 eV, and without phonons nothing is absorbed between the two.", "The transition across r²SCAN+rVV10's least direct gap is weak: its Kane energy 2|p|²/m is 0.25 eV, as a mean over polarisations. No transition at that point up to 3.0 eV higher has a mean Kane energy of 1 eV.", "Averaged over polarisations, absorption reaches 1 per μm (10⁴ cm⁻¹) at 0.25 eV, which is 0.08 eV above the band gap of 0.18 eV, and 10 per μm at 0.45 eV. At 589 nm (2.10 eV) it is 38 per μm.", "The polarisations' onsets lie close together: their spread, from where one reaches 1 per μm to where all do, is 0.02 eV.", "Up to 7 eV, the mean ε₂, smoothed by 0.1 eV, has a peak of 35 at 0.7 eV.", "With the ions held, the mean permittivity is 42.12 in the static limit, for a long-wave index of 6.49 and a birefringence of 3.801. At 589 nm the mean refractive index is 3.42 (3.07 along b, 3.45 at 15° from a and 3.73 at 40° from c), with a birefringence of 0.660. That photon's energy lies above the direct gap, so the index there is the real part of a complex one, and can change fast with the wavelength. The mean index doesn't rise from 656 nm to 486, where it is 3.03 and 2.97, so it has no Abbe number.", "Sunlight (AM1.5G) offers 69.0 mA/cm² above the band gap of 0.18 eV, of which a film 500 nm thick on a mirror, with no reflection at its front, absorbs 69.0 by direct transitions. With only the radiative loss of a perfect absorber with that gap, the film's efficiency would be 1.0%.", "The shift exceeds the gap that it corrects, so the strength of the absorption near the edge is uncertain. In a magnet one shift for all transitions is crude, and those within an ion's own shell, which colour many such crystals, are missing. Local fields would lower the index and the absorption most for light polarised perpendicular to its layers.", "HSE06 can hold up moments and open a false gap in a compound of a 4d or 5d metal that is really a metal, as many ruthenates and molybdates are.", "The remaining notes are on the crystal's structure and ground state.", "The crystal's relaxation moved far from the starting structure.", "Calculated moments can open a gap as narrow as this crystal's in one that is really a metal, as r²SCAN's do in TaSe₂, though a real gap may also be wider."]}, "run_times": {"this_property": ["HSE06 single point with band energies, 6 runs (12 atoms, 36 k-points, spin-polarised): from 54 s (bands at 8 k-points) to 85 s (bands at 15 k-points) on 16 vCPUs (AMD EPYC), summing to 6.9 min.", "PBEsol+U single point, 6 runs (12 atoms, 24 k-points, spin-polarised): 12 to 22 s each on 4 vCPUs (AMD EPYC), summing to 1.8 min.", "PBEsol+U search for the lowest filling of the orbitals (12 atoms, 24 k-points, spin-polarised, light settings): 4.3 min on 4 vCPUs (AMD EPYC).", "r²SCAN+rVV10 single point with independent-particle optics (12 atoms, 240 k-points, 120-point k-mesh for the optics, 162 bands, k·p interpolation between the k-points, spin-polarised): 74 s on 16 vCPUs (AMD EPYC).", "r²SCAN+rVV10 single point with independent-particle optics (12 atoms, 240 k-points, 1 k-point for the optics, 36 empty bands, spin-polarised): 86 s on 16 vCPUs (AMD EPYC).", "Together these used 3.0 vCPU-hours."]}}